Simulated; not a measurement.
{"step": "Ni(acac)2* → Ni(acac)* + acac*", "abbreviations": {"acac": "acetylacetonate, C5H7O2"}, "face": "Ni(111)", "about": "Part of a network of reactions for the thermal atomic layer deposition of Ni on itself. The slab was cut from the crystal at rev-vdW-DF2's lattice (a = 3.497 Å), and is 6.1 Å thick, with its lowest 50% of atoms held. It's a magnet in rev-vdW-DF2, with up to 0.7 μB on an atom, and the learned potentials that proposed its structures take no spin. In rev-vdW-DF2's tests of this slab with Cl, CO and an adatom, a finer k-mesh than the energies' moved an energy of adsorption by up to 0.01 eV (0.8%), a wider cell (where the site was the same) by 0.007 eV (0.4%), and more held layers by 0.01 eV (0.6%), where the percentages are of those energies' mean size. r²SCAN+rVV10 makes the clean slab a stronger magnet than rev-vdW-DF2 does (0.81 μB an atom against 0.65), and can stand apart on it: counted from CH₄ and H₂, it puts a C atom 0.48 eV higher, against at most 0.13 on the pure metals without spin.", "method": "Plane-wave PAW DFT in our DFT code. rev-vdW-DF2 made the structures and vibrations, from starts that learned potentials proposed, and r²SCAN+rVV10, optB88-vdW and RPBE are single points on those structures. optB88-vdW is close kin to rev-vdW-DF2, so their agreement shows little, and RPBE has no dispersion, so it binds large fragments too weakly. A star marks what is adsorbed. Each fragment is alone in its cell on a clean face, where a film that grows is crowded and rough. Energies are electronic, with no zero-point energy unless they say so. The slab is Ni100, with its lowest 50 atoms held, in a cell of 1.32 nm² by 22.5 Å, with a dipole correction. Its k-mesh is 2×2 shifted for structures and 2×2 shifted for energies, which are extrapolated from a Gaussian smearing of 0.2 eV. Each energy had a search for lower electronic states. rev-vdW-DF2's also tested for a magnet, and the other methods have spin only where it found one. Wavenumbers are with the slab held still, so by the reduced mass the stretch of a bond to one of its atoms is too low, by up to about half where that atom is much the lighter. Reactants and products are each at their lowest found, and apart, from runs that aren't among those timed here. For a metal complex that any cycle doses, a whole silane, H2, O2, O3 and N2O, that is only among the forms in which it lands from the gas. Free molecules and solids were relaxed in rev-vdW-DF2 too, in cells and meshes of their own, and each method has one cutoff for them and the slab. Atoms count as bonded within 1.22 times the sum of their covalent radii plus 0.1 Å, and hollows of different stacking aren't told apart.", "search": "The learned potential PET-MAD began 32 scans, and refined the lowest, which it also tried at 24 other places. Another learned potential climbed from 32 copies of the lowest tops. DFT tried 3 of the lowest paths, and a lower one may exist. Moves between sites and conformers are taken to be faster than the step. One calculator jumped between all these structures, which is the likely cause of any warning on its trajectory's energy.", "known_errors": ["Against 15 barriers of small molecules on Ru, Rh, Ir and NiAl, derived from measurements (three are those of functionals that match molecular beams, one of them RPBE), the mean absolute error was 0.41 eV (46% of the mean size) in rev-vdW-DF2, 0.50 (55%) in r²SCAN+rVV10, 0.35 (39%) in optB88-vdW and 0.16 (18%) in RPBE. On average rev-vdW-DF2 put the 7 from the gas 0.56 eV (77%) too low, the 5 splittings on the surface 0.29 eV (31%) too low and the 3 recombinations 0.28 eV (22%) too high. In rev-vdW-DF2, 29 differences between them of over 0.2 eV (0.87 on average) were 58% off, and 86% had the right sign. So rev-vdW-DF2 missed our pass mark (0.2 eV and 25%, with differences under 50% off and 85% right in sign). RPBE met it. Trends between faces are barely tested. No measured case had a halogen, a precursor or a large ligand, or was on Mo or a silicide.", "In all 26 whole reactions that were checked against tabulated enthalpies (of metal halides, carbonyls and RuO₄), all four methods put the way from the gaseous precursor to the film too far uphill, by a mean 1.6 to 1.9 eV a molecule (47% to 57% of the mean size). Their spread doesn't show this error, and how it's shared among the steps is unknown.", "A random 162 steps were searched again on PET-MAD alone, about three times as hard and from another seed. In rev-vdW-DF2 its top was over 0.1 eV lower (about 14% of a typical barrier) in 24, and that much higher in 11. Only 10 of the lower ones were converged saddles that lead to the products, and those were at most 0.5 eV lower.", "As a test of the program alone, VASP made r²SCAN+rVV10 single points on the same structures for 1099 steps of smaller fragments without spin. Its barriers differed from our DFT code's by a mean 0.004 eV (0.6% of their mean size), and by at most 0.03."], "outcome": "On the lowest proposed path DFT found no saddle, and its products relaxed straight back to the reactants. The path may rise further, so the barrier is a lower bound for it. The top is no stationary point: DFT relaxed it with its reacting coordinates held where PET-MAD's path was highest, and with springs on any other bond within the adsorbate that was about to part.", "top_above_the_reactants_eV": {"rev-vdW-DF2": 0.6, "r²SCAN+rVV10": 0.39, "optB88-vdW": 0.52, "RPBE": 0.25, "range": "0.35 eV, 80% of their mean size (0.21 eV without RPBE)"}, "top_above_the_free_molecule_eV": {"rev-vdW-DF2": -1.57, "r²SCAN+rVV10": -2.55, "optB88-vdW": -1.66, "RPBE": 1.78, "range": "4.33 eV, 229% of their mean size (0.98 eV without RPBE)", "signs": "differ, but only by RPBE's"}, "reaction_energy_eV": {"rev-vdW-DF2": 0.31, "r²SCAN+rVV10": 0.21, "optB88-vdW": 0.26, "RPBE": -0.87, "range": "1.18 eV, 286% of their mean size (0.10 eV without RPBE)", "signs": "differ, but only by RPBE's"}, "rates": {"about": "By transition-state theory, at kT/h over the highest in free energy of the top and the two sides, with no tunnelling, diffusion or count of equivalent paths. Where two fragments meet, a constant is per site, and is to be multiplied by both coverages. The adsorbate's atoms vibrate harmonically on a rigid slab, with imaginary modes and those under 50 cm⁻¹ raised to that, which understates the entropy of what is loosely bound.", "°C": [200, 300, 400], "forward": {"rev-vdW-DF2_zero_point_change_to_the_top_eV": -0.01, "rev-vdW-DF2_prefactor_over_the_top_at_300_°C_per_s": "6.5e+13", "log10_rate_constant_per_s": {"rev-vdW-DF2": [7.4, 8.6, 9.4], "r²SCAN+rVV10": [9.7, 10.5, 11.0], "optB88-vdW": [8.3, 9.3, 10.0], "RPBE": [11.2, 11.7, 12.1], "range": [3.8, 3.1, 2.7], "range_without_RPBE": [2.3, 1.9, 1.6]}}, "backward": {"rev-vdW-DF2_zero_point_change_to_the_top_eV": -0.03, "rev-vdW-DF2_prefactor_over_the_top_at_300_°C_per_s": "9.6e+11", "log10_rate_constant_per_s": {"rev-vdW-DF2": [9.2, 9.7, 10.0], "r²SCAN+rVV10": [10.5, 10.8, 10.9], "optB88-vdW": [9.5, 10.0, 10.3], "RPBE": [0.5, 2.5, 3.9], "range": [10.0, 8.3, 7.0], "range_without_RPBE": [1.3, 1.1, 0.9]}}, "from_the_gas": {"about": "Of an ideal gas that is trapped at every collision, and then either leaves or takes this step, on 15 sites a nm².", "collisions_per_site_and_s_at_10_Pa": [5000.0, 4600.0, 4200.0], "log10_chance_per_collision": {"rev-vdW-DF2": [0.0, 0.0, 0.0], "r²SCAN+rVV10": [0.0, 0.0, 0.0], "optB88-vdW": [0.0, 0.0, 0.0], "RPBE": [-25.6, -22.4, -20.0], "range": [25.6, 22.4, 20.0], "range_without_RPBE": [0.0, 0.0, 0.0]}}}, "in_rev-vdW-DF2": {"apart": {"Ni(acac)2*": "Ni to 2 Ni; C to 1 Ni (×4); O to 1 Ni (×3); C to 2 Ni", "Ni(acac)*": "Ni to 3 Ni; O to 1 Ni", "acac*": "C to 1 Ni (×2); O to 2 Ni (×2); C to 2 Ni"}, "along_the_path": {"before": {"eV_against_the_top_on_the_structures_mesh": -0.16, "parting_Ni1–O21_Å": 1.91, "bonded": "Ni to 2 Ni; C to 1 Ni (×4); O to 1 Ni; O to 2 Ni"}, "top": {"eV_against_the_top_on_the_structures_mesh": 0.0, "parting_Ni1–O21_Å": 2.41, "bonded": "Ni to 2 Ni; C to 1 Ni (×3); O to 2 Ni (×2); C to 2 Ni"}}, "at_the_top": {"bonds_to_the_slab_Å": {"Ni1–Ni(s)": [2.28, 2.49], "C8–Ni(s)": [2.13], "C20–Ni(s)": [2.0], "O21–Ni(s)": [1.94, 2.16], "C22–Ni(s)": [2.18, 2.24], "C24–Ni(s)": [2.0], "O29–Ni(s)": [1.96, 2.05]}, "own_bonds_Å": {"C2–C6": 1.5, "Ni1–O7": 1.94, "C6–O7": 1.29, "C6–C8": 1.44, "C8–C10": 1.46, "C10–C11": 1.51, "Ni1–O15": 1.98, "C10–O15": 1.26, "C16–C20": 1.51, "C20–O21": 1.35, "C20–C22": 1.46, "C22–C24": 1.46, "C24–C25": 1.5, "C24–O29": 1.35}, "bader_charge_e": -0.91, "bader_charges_e": {"Ni1": 0.66, "C2": 0.0, "C6": 0.72, "O7": -1.1, "C8": -0.14, "C10": 0.83, "C11": -0.0, "O15": -1.1, "C16": 0.02, "C20": 0.52, "O21": -1.05, "C22": -0.14, "C24": 0.52, "C25": 0.03, "O29": -1.03}, "work_function_eV": {"clean": 5.34, "with_it": 4.04}, "d_band_centre_of_the_bonded_atoms_when_clean_eV": -1.46, "moment_of_the_cell_μB": {"clean": 64.57, "with_it": 64.02}, "largest_move_of_a_slab_atom_Å": 0.23, "wavenumbers_cm-1": "55i 37 61 73 88 103 112 128 136 146 153 155 159 178 192 211 216 227 235 245 250 266 272 301 351 371 387 388 431 455 476 484 542 546 587 612 654 811 818 830 892 895 908 946 969 976 986 992 993 996 1000 1105 1157 1181 1213 1217 1226 1330 1334 1340 1342 1346 1365 1393 1403 1405 1412 1414 1417 1419 1426 1430 1514 2905 2908 2917 2931 2965 2971 2995 2999 3019 3032 3033 3040 3042 3049", "structure_Å": "Ni1 0.00 0.00 1.94; C2 3.80 -1.42 3.03; H3 4.79 -1.04 2.77; H4 3.68 -2.44 2.64; H5 3.71 -1.46 4.13; C6 2.70 -0.54 2.52; O7 1.53 -1.09 2.43; C8 2.95 0.86 2.35; H9 3.98 1.17 2.56; C10 1.95 1.81 2.84; C11 2.43 3.14 3.36; H12 2.56 3.06 4.45; H13 3.38 3.43 2.91; H14 1.67 3.90 3.16; O15 0.73 1.52 2.97; C16 -3.72 1.82 2.91; H17 -4.65 2.39 2.98; H18 -3.26 1.76 3.92; H19 -3.95 0.79 2.58; C20 -2.74 2.47 1.97; O21 -1.63 1.75 1.68; C22 -2.65 3.93 1.93; H23 -3.50 4.43 2.41; C24 -1.41 4.71 1.97; C25 -1.31 5.81 3.00; H26 -2.28 6.27 3.18; H27 -0.59 6.57 2.67; H28 -0.93 5.37 3.94; O29 -0.24 4.14 1.63; Ni(s) -0.73 -1.41 0.03; Ni(s) 0.59 0.72 -0.14; Ni(s) 3.02 0.76 0.23; Ni(s) -3.27 2.91 0.10; Ni(s) -1.95 0.70 0.07; Ni(s) -0.61 2.82 0.11; Ni(s) -2.03 5.08 0.11; Ni(s) 0.54 5.05 0.07"}}, "notes": ["Whatever has over nine atoms other than H is in a wider cell than the rest. Each energy is taken against its own cell's clean slab.", "In RPBE the reactant lies above the free molecule at this structure, so that method's rates here mean little."], "doubts": ["Some of these results are doubtful; see the notes after them."], "notes_on_the_results": {"doubts": ["Ni(acac)2* changes the cell's moment by -2.3 μB in rev-vdW-DF2, but by +0.5 in r²SCAN+rVV10, so their magnetic states may differ."]}, "run_times": ["a search for a fragment's poses with the learned potential PET-MAD (129 atoms): 4,428 s on 16 vCPUs (Intel Xeon).", "a search for a step's saddles with the learned potential PET-MAD (129 atoms): 3,244 s on 16 vCPUs (AMD EPYC).", "rev-vdW-DF2 search for a saddle and its ends in our DFT code, with the learned potential PET-MAD choosing the steps, 2 runs (129 atoms): 1,110 to 4,425 s each on 16 vCPUs (AMD EPYC).", "rev-vdW-DF2 relaxation of a slab in our DFT code (100 atoms): 535 s on 16 vCPUs (Intel Xeon).", "rev-vdW-DF2 single point on a slab in our DFT code, with a search for lower electronic states, 3 runs (100 to 129 atoms): 277 to 427 s each on 16 vCPUs (AMD EPYC, Intel Xeon).", "r²SCAN+rVV10 single point on a slab in our DFT code, with a search for lower electronic states, 2 runs (100 to 129 atoms): 543 to 868 s each on 16 vCPUs (AMD EPYC).", "optB88-vdW single point on a slab in our DFT code, with a search for lower electronic states, 2 runs (100 to 129 atoms): 272 to 295 s each on 16 vCPUs (AMD EPYC).", "RPBE single point on a slab in our DFT code, with a search for lower electronic states, 2 runs (100 to 129 atoms): 190 to 229 s each on 16 vCPUs (AMD EPYC).", "searches for saddles and their ends with a learned potential, and not DFT (129 atoms): 36 s on one shared H100.", "rev-vdW-DF2 force constants of an adsorbate by finite differences in our DFT code, 5 runs (129 atoms): 1,935 to 4,197 s each on 16 vCPUs (AMD EPYC, Intel Xeon)."]}